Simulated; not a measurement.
{"reaction": "[Pd(C₂H₃O₂)(H₂O)₃]⁺ ⇌ [Pd(C₂H₃O₂)(OH)(H₂O)₂] + H⁺", "what": "Loss of a proton from Pd(II) with 1 × acetate, at a net charge of +1", "ligand": {"name": "acetate", "as_a_neutral_molecule": "C₂H₄O₂", "SMILES_without_its_movable_protons,_and_with_its_donors_numbered": "[O-:1]C(C)=[O:2]"}, "about": "An equilibrium in water at 25 °C and infinite dilution, of the sort that decides what wet etches, cleans and polishes dissolve and keep in solution. A complex here has one central atom, and is given in its lowest form found, with whatever number of bound waters that has. Ions and ligands are crossed to fill series, so many of these species would really precipitate, polymerise or react further, or form too slowly to be seen, and none of that is considered.", "series": ["Loss of a proton from M(II) with 1 × acetate, at a net charge of +1", "Loss of a proton from Pd(II) with 1 × L, at a net charge of +1", "Loss of a proton from Pd(II) with n × acetate, at a net charge of +2 − n", "Loss of a proton from Pd(II) with 1 × acetate, at a net charge of q"], "method": {"solvent": "There are two models of the water, both inside a continuum. The fuller one gives each solute 12 explicit outer waters, beyond any that are bound to its centre. The other has no outer waters. The continuum has no hydrogen bonds, and hydrates small or highly charged ions too weakly, so without outer waters a reaction that neutralises charge is often too favourable by many powers of ten.", "structures": "The learned potential OrbMol-v2, with a cheap continuum and corrections from DFT, searched the number of bound waters, the donors, the protons' places, the shape and the conformation. The lowest forms were then relaxed in B3LYP-D4 by PySCF, in C-PCM water with SMD's radii, with def2-SVP on H to F, def2-TZVP on heavier atoms (less the main groups' f functions), and diffuse functions on N, chalcogens and halogens. They were ranked by their free energy in ωB97M-V, the main method, less 8 kJ/mol for each bound water, which is our estimate of its gain from outer waters. The lowest was given outer waters, as were any close second and any likely form with one or two more bound waters, which may last only among outer ones. The lowest of those was then taken, by that method and the potential's vibrations, or by DFT's own where those were in doubt. It's used in every method. The model with no outer waters uses the form from which that cluster was begun, which needn't be its own lowest. Except under its clusters, a species is described below as it is with no outer waters.", "outer_waters": "The learned potential searched about 250 arrangements of the outer waters on that form, and B3LYP-D4 relaxed the whole of the likeliest cluster in which the solute keeps its protons and ligands. Its vibrations are from one-sided differences of DFT's forces, less the potential's estimate of their anharmonic error. A solute X has the chemical potential of X(H₂O)₁₂, less that of (H₂O)₁₂ at a twelfth of the liquid's concentration. One minimum so stands for the liquid's many arrangements. Bound waters may come off as it relaxes, which leaves more than 12 outer ones, and those further ones are subtracted at water's own chemical potential. The solute's conformation isn't searched again among the waters, so it may keep an inner hydrogen bond that they would really open. A free ligand, or an ion with only water's ligands, usually has the mean of two or three independent searches. Any CCSD(T) value with outer waters is ωB97M-V's, plus what CCSD(T) changes in the reaction without them, in which each proton is for this counted as H₃O⁺ less H₂O. There is none if a species has another form among the waters.", "free_energies": "All methods share the terms for nuclear motion: a rigid rotor with B3LYP-D4's unscaled harmonic vibrations, from differences of its forces, with Grimme's free-rotor entropy for modes under about 100 cm⁻¹. Small imaginary wavenumbers, which waters' nearly free turns often give, count as real. The terms include the spin's multiplicity and the symmetry number, which for a complex and its clusters is that of its donors on the nearest ideal polyhedron, halved if it's chiral and its ligand isn't. A linear complex has the whole molecule's, if that is larger. Other forms, conformers and orbital degeneracy aren't counted. Solutes are at 1 mol/L, and water is the pure liquid.", "energies": "Final energies are single points by PySCF, in the def2-TZVPD basis with density fitting, in SMD's continuum of water at 25 °C, with SMD18's radii for Br and I and at least 2 Å for each metal. Elements past Kr have def2's scalar-relativistic core potentials, and there is no other relativity, no spin–orbit coupling and no counterpoise correction. The second continuum is C-PCM, with 1.2 times the van der Waals radii (1.32 Å for H, and at least 2.4 Å for metals) and no surface tensions. The values in a vacuum are on the same structures. There most ions with two or more negative charges don't bind their last electrons, which only the basis holds in. CCSD(T) is a composite estimate of its basis limit in a vacuum, with ωB97M-V's solvation energy added: Hartree–Fock in quadruple zeta, MP2's correlation extrapolated from triple and quadruple zeta (both by PySCF), and Psi4's DLPNO-CCSD(T) less its local MP2 in triple zeta, with its normal cut-offs, but for a tight one on pairs and looser ones on triples. The bases are jun-cc-pV(n+d)Z for H, B to F and Al to Cl, cc-pwCVnZ for the d block, and aug-cc-pwCVnZ less its highest diffuse shell for the heavier p block, with core potentials from Cu on. The d block's outer cores and the heavier p block's d shells are correlated, and other cores are frozen. On 14 small reactions of ours, the local approximation was 0.014 eV (0.6% of their mean size) from canonical CCSD(T) on average, and at most 0.04 eV (3%), and bound every complex a little too weakly.", "water": "With outer waters, a water molecule's chemical potential is the step from (H₂O)₁₂ to (H₂O)₁₃, by the means of about 16 searches of each. Without them, it's that of one molecule in the continuum, at 55.34 mol/L.", "protons": "With outer waters, the proton's chemical potential is calculated, as the step from (H₂O)₁₂ to H⁺(H₂O)₁₂. Without them it isn't calculated: its hydration free energy is −1112.5 kJ/mol, which Tissandier and colleagues derived from measurements (as given by Kelly, Cramer and Truhlar, J. Phys. Chem. B 111, 408).", "properties": "Charges, spins and Wiberg's bond orders are of ωB97M-V's orbitals in SMD, in intrinsic atomic orbitals that are built on the free atoms' Hartree–Fock orbitals. The frontier levels are that calculation's too, where the lowest empty one is often a diffuse state, and the dipole is about the centre of mass.", "tests": "Of 464 species that were searched again with twice the starts, 13 came out over 14 kJ/mol lower with outer waters, which is 2.5 powers of ten in a constant, and 13 as much higher. The largest fall was 25 kJ/mol. Of 925 searches of outer waters on ions that had several, 1 ended over 25 kJ/mol above their middle one, or the lower of two. Such a stray is left out, but wouldn't be noticed in a complex with a ligand, which nearly always has only one. In 189 reactions with no outer waters, ωB97M-V/def2-QZVPPD was 2.9 kJ/mol from the main method on average (4.2% of their free energies' mean size). In 189 reactions with no outer waters, ωB97M-V by Psi4 was 0.9 kJ/mol from the main method on average (1.3% of their free energies' mean size).", "runs": "The runs below include those on rival forms, whose warnings needn't apply to the forms that are used."}, "results": [{"model": "with 12 outer waters", "equation": "[Pd(C₂H₃O₂)(H₂O)₃]⁺ ⇌ [Pd(C₂H₃O₂)(OH)(H₂O)₂] + H⁺", "known_error": "Against 183 pKa values of complexes and oxoacids that were measured, or follow from measured constants, ωB97M-V's values with 12 outer waters were 1.6 powers of ten off on average (26% of their mean size), with a mean error of −0.3. The other methods' average misses were: PBE0-D3(BJ) 2.2, r²SCAN-D4 2.6, CCSD(T) 2.1 (on 81). Between like-charged cases that differ only in the ion or the ligand, the 1548 changes were off by 55% of their measured mean size, and 90% of the 1221 of a power of ten or more had the right sign. Within one oxidation state, the 563 changes were off by 80% of their measured mean size, and 85% of the 362 of a power of ten or more had the right sign. The check of ωB97M-V, whose marks were 2 powers of ten, 50% and 85%, was missed. For the 50 with this case's charges, the mean error was −0.1, with a standard deviation of 2.5. For the 4 with this ion, the mean error was +1.4. Too few have this ligand to give an error for those.", "scatter": "Independent searches of one solute's outer waters scatter by about 6 kJ/mol, which here is a standard deviation of about 1.4 in the value.", "pKa": {"ωB97M-V": 4.8, "PBE0-D3(BJ)": 4.3, "r²SCAN-D4": 3.4, "CCSD(T)": 4.3}, "agreement": "The 4 methods agree in sign, and span 1.4, or 29% of ωB97M-V's value. They share the structures and the model of the water, whose errors aren't in that spread."}, {"model": "with no outer waters", "equation": "[Pd(C₂H₃O₂)(H₂O)₃]⁺ ⇌ [Pd(C₂H₃O₂)(OH)(H₂O)₂] + H⁺", "known_error": "Against 184 pKa values of complexes and oxoacids that were measured, or follow from measured constants, ωB97M-V's values with no outer waters were 3.7 powers of ten off on average (61% of their mean size), with a mean error of −1.6. The other methods' average misses were: PBE0-D3(BJ) 3.7, r²SCAN-D4 3.6, LC-ωPBE-D3(BJ) 3.8, CCSD(T) 4.3 (on 98). Between like-charged cases that differ only in the ion or the ligand, the 1583 changes were off by 91% of their measured mean size, and 87% of the 1256 of a power of ten or more had the right sign. Within one oxidation state, the 564 changes were off by 118% of their measured mean size, and 85% of the 363 of a power of ten or more had the right sign. The check of ωB97M-V, whose marks were 2 powers of ten, 50% and 85%, was missed. For the 50 with this case's charges, the mean error was −2.6, with a standard deviation of 3.1. For the 4 with this ion, the mean error was −1.4. Too few have this ligand to give an error for those.", "pKa": {"ωB97M-V": 1.6, "PBE0-D3(BJ)": 3.9, "r²SCAN-D4": 2.1, "LC-ωPBE-D3(BJ)": 4.5, "CCSD(T)": 2.7}, "agreement": "The 5 methods agree in sign, and span 2.9, or 181% of ωB97M-V's value. They share the structures and the model of the water, whose errors aren't in that spread.", "in_another_continuum": {"ωB97M-V in C-PCM": -0.4}}], "free_energy's_parts_kJ_per_mol": {"ωB97M-V energy in a vacuum": 963.4, "ωB97M-V SMD solvation": 212.5, "the protons' cited hydration": -1112.5, "B3LYP-D4 nuclear motion, with spin and symmetry": -54.0, "total with no outer waters": 9.4, "ωB97M-V change to the model with outer waters": 18.3, "total with 12 outer waters": 27.7}, "species": [{"species": "[Pd(C₂H₃O₂)(H₂O)₃]⁺", "spin": "singlet", "spins_tried": ["singlet"], "coordination_number": 4, "shape": "square planar", "opposite_each_other": ["H₂O and H₂O", "H₂O and carboxyl O of C₂H₃O₂"], "bonds_to_the_centre": [{"donor": "carboxyl O of C₂H₃O₂", "B3LYP-D4_lengths_Å": [1.993], "ωB97M-V_bond_orders": [0.43]}, {"donor": "H₂O", "B3LYP-D4_lengths_Å": [2.03, 2.063, 2.073], "ωB97M-V_bond_orders": [0.36, 0.29, 0.28]}], "ωB97M-V_charges_e": {"Pd": 1.04, "C₂H₃O₂": -0.54, "H₂O, on average": 0.17}, "most_positive_proton": {"on": "O", "ωB97M-V_charge_e": 0.451, "B3LYP-D4_bond_length_Å": 0.975}, "ωB97M-V_levels_eV": {"highest filled": -10.527, "lowest empty": -0.649}, "ωB97M-V_dipole_D": 10.54, "ωB97M-V_SMD_solvation_energy_kJ_per_mol": -320.9, "CCSD_T1_diagnostic": 0.0188, "B3LYP-D4_zero_point_energy_kJ_per_mol": 334.4, "symmetry_number": 2, "searched": {"relaxations by the learned potential": 528, "constitutions ranked by DFT": 28, "forms that DFT began to relax": 9}, "B3LYP-D4_harmonic_wavenumbers_cm⁻¹": "49 55 63 74 89 144 158 176 205 226 279 321 403 420 465 498 561 611 615 636 704 763 773 816 951 1025 1043 1127 1342 1379 1412 1438 1540 1581 1589 1614 2712 3047 3135 3173 3703 3706 3739 3772 3779", "B3LYP-D4_atoms_Å": "Pd 0.000 0.000 0.000; O 0.455 -0.188 -1.931; C -0.324 -0.628 -2.866; C 0.306 -0.708 -4.232; O -1.503 -0.996 -2.681; H -0.460 -0.585 -5.009; H 1.103 0.038 -4.349; H 0.751 -1.711 -4.339; O -1.882 -0.736 -0.197; O -0.290 0.250 2.037; O 1.947 0.642 0.232; H -1.932 -0.886 -1.210; H -2.547 -0.062 0.029; H -0.589 1.152 2.255; H -0.978 -0.344 2.389; H 2.056 1.308 0.935; H 2.302 1.047 -0.581", "its_clusters_with_outer_waters": [{"hydrogen_bonds_given_to_the_outer_waters": 5, "hydrogen_bonds_taken_from_them": 3, "ωB97M-V_charge_on_them_e": 0.37, "B3LYP-D4_bonds_to_the_centre_Å": {"carboxyl O of C₂H₃O₂": [2.03], "H₂O": [2.031, 2.04, 2.049]}, "ωB97M-V_chemical_potential_less_that_with_no_outer_waters_kJ_per_mol": -29.9}], "the_first_cluster's_B3LYP-D4_atoms_Å": "Pd 0.000 0.000 0.000; O -0.088 -0.022 -2.028; C -1.143 -0.140 -2.762; C -0.914 0.028 -4.241; O -2.283 -0.373 -2.305; H -1.837 -0.164 -4.802; H -0.568 1.056 -4.435; H -0.119 -0.655 -4.574; O -1.953 -0.498 0.253; O 0.201 0.107 2.028; O 1.973 0.546 -0.094; H -2.294 -0.500 -0.690; H -2.390 0.287 0.723; H -0.045 1.060 2.271; H -0.449 -0.476 2.523; H 2.051 1.434 0.390; H 2.283 0.687 -1.030; O -4.434 1.375 -2.590; H -3.698 0.725 -2.562; H -5.184 0.889 -2.965; O -0.544 2.570 2.445; H -0.759 2.616 3.411; H -1.414 2.434 2.004; O -1.369 2.408 5.056; H -2.088 1.775 4.819; H -0.748 1.890 5.591; O 2.035 2.804 1.242; H 2.632 2.633 2.012; H 1.137 2.849 1.631; O 3.669 2.120 3.342; H 3.265 1.242 3.540; H 3.540 2.646 4.146; O -2.950 1.587 1.473; H -3.273 1.301 2.358; H -3.722 1.937 0.959; O -1.382 -1.299 3.609; H -1.602 -2.214 3.380; H -0.751 -1.340 4.378; O 2.404 -0.323 3.646; H 2.965 -1.052 3.339; H 1.712 -0.214 2.952; O -4.980 2.433 -0.112; H -4.795 2.066 -1.013; H -5.016 3.394 -0.233; O -3.249 0.643 4.042; H -2.681 -0.159 3.931; H -4.044 0.351 4.512; O 0.487 -1.065 5.532; H 0.756 -1.842 6.045; H 1.260 -0.851 4.958; O 2.467 0.681 -2.724; H 1.513 0.447 -2.767; H 2.529 1.571 -3.103"}, {"species": "[Pd(C₂H₃O₂)(OH)(H₂O)₂]", "spin": "singlet", "spins_tried": ["singlet"], "coordination_number": 4, "shape": "square planar", "opposite_each_other": ["H₂O and OH", "H₂O and carboxyl O of C₂H₃O₂"], "bonds_to_the_centre": [{"donor": "carboxyl O of C₂H₃O₂", "B3LYP-D4_lengths_Å": [2.018], "ωB97M-V_bond_orders": [0.37]}, {"donor": "OH", "B3LYP-D4_lengths_Å": [1.966], "ωB97M-V_bond_orders": [0.54]}, {"donor": "H₂O", "B3LYP-D4_lengths_Å": [2.091, 2.096], "ωB97M-V_bond_orders": [0.25, 0.26]}], "ωB97M-V_charges_e": {"Pd": 0.98, "C₂H₃O₂": -0.6, "H₂O, on average": 0.11, "OH": -0.6}, "most_positive_proton": {"on": "O", "ωB97M-V_charge_e": 0.445, "B3LYP-D4_bond_length_Å": 0.973}, "ωB97M-V_levels_eV": {"highest filled": -9.541, "lowest empty": 0.166}, "ωB97M-V_dipole_D": 6.74, "ωB97M-V_SMD_solvation_energy_kJ_per_mol": -108.4, "CCSD_T1_diagnostic": 0.0199, "B3LYP-D4_zero_point_energy_kJ_per_mol": 300.3, "symmetry_number": 1, "searched": {"relaxations by the learned potential": 176, "constitutions ranked by DFT": 9, "forms that DFT began to relax": 9}, "B3LYP-D4_harmonic_wavenumbers_cm⁻¹": "27 44 72 81 140 158 175 200 207 210 276 303 390 402 465 535 551 573 614 694 726 737 915 945 1025 1042 1064 1346 1384 1418 1445 1551 1582 1608 2907 3045 3132 3169 3719 3767 3776 3792", "B3LYP-D4_atoms_Å": "Pd 0.000 0.000 0.000; O 0.064 0.148 2.012; C 0.020 -0.826 2.854; C 0.129 -0.432 4.307; O -0.078 -2.033 2.537; H -0.160 0.614 4.465; H -0.485 -1.101 4.925; H 1.181 -0.556 4.615; O -0.110 0.019 -2.088; O 0.089 1.962 -0.069; O -0.149 -2.091 -0.020; H 0.203 2.275 0.843; H -0.110 -2.275 0.976; H 0.444 -0.661 -2.510; H 0.642 -2.501 -0.410; H 0.190 0.869 -2.456", "its_clusters_with_outer_waters": [{"hydrogen_bonds_given_to_the_outer_waters": 3, "hydrogen_bonds_taken_from_them": 4, "ωB97M-V_charge_on_them_e": 0.01, "B3LYP-D4_bonds_to_the_centre_Å": {"carboxyl O of C₂H₃O₂": [2.027], "OH": [1.987], "H₂O": [2.058, 2.072]}, "ωB97M-V_chemical_potential_less_that_with_no_outer_waters_kJ_per_mol": -18.6}], "the_first_cluster's_B3LYP-D4_atoms_Å": "Pd 0.000 0.000 0.000; O 0.565 -0.107 1.944; C 0.863 -1.171 2.606; C 1.331 -0.954 4.021; O 0.822 -2.329 2.127; H 0.981 0.007 4.420; H 1.002 -1.784 4.661; H 2.434 -0.948 4.011; O -0.570 0.290 -1.956; O -0.182 1.961 0.264; O 0.255 -2.018 -0.393; H -0.022 2.164 1.199; H 0.517 -2.356 0.511; H -1.101 -0.485 -2.305; H 1.063 -2.064 -0.973; H 0.256 0.371 -2.504; O 1.850 0.699 -3.012; H 1.912 1.534 -2.464; H 2.003 0.957 -3.933; O 3.940 3.170 0.143; H 4.776 2.997 -0.316; H 3.762 2.351 0.676; O -3.904 -0.540 -0.948; H -4.825 -0.836 -0.898; H -3.943 0.375 -1.330; O 1.714 2.847 -1.430; H 2.541 3.040 -0.924; H 1.051 2.542 -0.748; O 0.023 4.526 -2.781; H 0.722 3.976 -2.350; H -0.036 4.190 -3.688; O 3.328 0.957 1.597; H 2.367 0.867 1.727; H 3.589 0.119 1.136; O 3.373 -3.440 2.062; H 2.429 -3.188 2.158; H 3.360 -4.307 1.630; O 4.076 -1.349 0.346; H 3.539 -1.494 -0.464; H 3.865 -2.113 0.930; O -1.951 3.481 -1.047; H -1.358 3.887 -1.717; H -1.343 2.896 -0.519; O -3.913 1.943 -2.070; H -3.169 2.512 -1.730; H -3.743 1.846 -3.019; O -2.172 -1.689 -2.678; H -2.899 -1.368 -2.082; H -2.524 -1.600 -3.577; O 2.455 -1.737 -1.909; H 2.307 -0.878 -2.375; H 2.744 -2.367 -2.586"}], "run_times": ["a search by a learned potential (OrbMol-v2, with a cheap continuum), with single points by B3LYP-D4 in C-PCM water in PySCF, 2 runs (3 to 17 atoms): 18 to 212 s each on 8 vCPUs (AMD EPYC).", "relaxation of the likeliest forms by B3LYP-D4 in C-PCM water, in PySCF, 2 runs (16 to 17 atoms): 553 to 820 s each on 8 vCPUs (AMD EPYC).", "a search by a learned potential (OrbMol-v2, with a cheap continuum), with single points and forces by B3LYP-D4 in C-PCM water in PySCF, 3 runs (19 to 20 atoms): 292 to 350 s each on 8 vCPUs (AMD EPYC, Intel Xeon).", "relaxation of the likeliest forms by B3LYP-D4 in C-PCM water, in PySCF (3 atoms): 17 s on 4 vCPUs (AMD EPYC).", "vibrations by B3LYP-D4 in C-PCM water, in PySCF (3 atoms): 5 s on 4 vCPUs (AMD EPYC).", "def2-TZVPD single points in PySCF, in four functionals in SMD water, and in ωB97M-V also in C-PCM and a vacuum, 8 runs (3 to 17 atoms): 11 to 479 s each on 4 vCPUs (AMD EPYC).", "vibrations by B3LYP-D4 in C-PCM water, in PySCF, 2 runs (16 to 17 atoms): 197 to 220 s each on 16 vCPUs (AMD EPYC, Intel Xeon).", "a search of outer waters by a learned potential (OrbMol-v2, with a cheap continuum), 2 runs (52 to 53 atoms): 798 to 1,212 s each on 32 vCPUs (AMD EPYC).", "relaxation with outer waters by B3LYP-D4 in C-PCM water, in PySCF, 2 runs (52 to 53 atoms): 757 to 876 s each on 16 vCPUs (AMD EPYC).", "vibrations with outer waters by B3LYP-D4 in C-PCM water, in PySCF, 4 runs (52 to 53 atoms): 1,381 to 1,888 s each on 32 vCPUs (AMD EPYC, Intel Xeon).", "def2-TZVPD single points in PySCF, in three functionals in SMD water, 2 runs (52 to 53 atoms): 1,734 to 1,736 s each on 16 vCPUs (AMD EPYC, Intel Xeon)."]}